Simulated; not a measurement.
{"formula": "Cd(HF)(AsF6)2", "space_group": "P2_1/c", "property": "point defect", "of": {"defect": "Ni on Cd's site"}, "method": {"name": "r²SCAN supercell at one k-point, searched from several starting structures in PBEsol, corrected for its size, and set against HSE06's band edges", "program": "VASP 6.6.1, with our DFT code for the band edges and the permittivity, and pydefect 0.10.1 for the correction", "known_error": "Twenty-nine levels of Ti to Cu, nearly all in tetrahedral semiconductors, were 0.2 eV from measured ones on average, but both in gaps of over 3.5 eV were 0.8 too high; formation energies were 0.5 eV off for Schottky and Frenkel pairs, nearly all in halides, and a like calculation of neutral oxygen vacancies was 0.8 eV off."}, "notes": ["An electron that might trap itself beside it wasn't sought. Only the nearest neighbours are listed, so longer bonds may be left out.", "The remaining notes are on the crystal's structure and ground state.", "The gap of a halide in r²SCAN is typically 25 to 35% too narrow, by our tests."], "caution": "Some of these results are doubtful; see the notes after them.", "structure": {"cell": {"a": 9.411, "b": 9.345, "c": 10.562, "beta": 104.02}, "sites": [["Cd", "4e", 0.2571, 0.1718, 0.0111], ["As", "4e", 0.0036, 0.6252, 0.2986], ["As", "4e", 0.4919, 0.6667, 0.6766], ["H", "4e", 0.1876, 0.036, 0.5941], ["F", "4e", 0.0476, 0.2249, 0.0756], ["F", "4e", 0.0487, 0.5252, 0.176], ["F", "4e", 0.1054, 0.2588, 0.8166], ["F", "4e", 0.1063, 0.5118, 0.4203], ["F", "4e", 0.1485, 0.0214, 0.2054], ["F", "4e", 0.1502, 0.7341, 0.3126], ["F", "4e", 0.2402, 0.0773, 0.5381], ["F", "4e", 0.3452, 0.723, 0.1569], ["F", "4e", 0.3497, 0.0654, 0.8178], ["F", "4e", 0.3896, 0.5407, 0.5676], ["F", "4e", 0.3954, 0.2069, 0.2201], ["F", "4e", 0.4582, 0.5799, 0.807], ["F", "4e", 0.4621, 0.253, 0.9587]], "relaxed_in": "r²SCAN", "starting_structure": "a measured one from the Crystallography Open Database"}, "values": {"stable_charges": null, "transition_levels": null, "formation_energy_with_fermi_level_at_valence_band_top_eV": null, "formation_energy_with_fermi_level_in_mid_gap_eV": null}, "ground_state": {"method": "r²SCAN", "program": "our DFT code", "energy_above_hull_meV_per_atom": 0, "magnetic_order": "none"}, "notes_on_the_results": {"notes": ["Charges from +2 to −4 were calculated, in a supercell of 68 atoms whose images lie 9.3 Å apart. There, at one mean-value k-point, away from Γ, VASP relaxed 32 defect structures with PBEsol, and then, with r²SCAN, the best at each charge that the defect held. A relaxation stops, often at its first step in the second functional, once it is predicted to gain under 4 meV more in the first or 8 meV in the second, and that gain is counted. One that runs out of steps may have up to 50 meV left. The size correction (after Kumagai and Oba) uses a static permittivity taken as 4.4 to 8.2 by axis. In our DFT code's perturbation theory with r²SCAN a polar vibration is too near zero in frequency to fix the permittivity, and that vibration is taken as real and very soft.", "The band edges are HSE06's, by our DFT code, 7.0 eV apart. Aligned by the mean electrostatic potential, HSE06's valence-band top lies 1.16 eV below r²SCAN's, and its conduction-band bottom 0.47 eV above r²SCAN's, whose gap is 5.35 eV with the supercell's settings. Unless it is said below, a deep level stays put while those edges move, so its depth changes by that edge's shift.", "The defect's levels aren't settled, since at a charge of +2, −2, −3 and −4 the whole cell rearranged. Started from the same rearrangement, the perfect supercell gains nothing that matters in PBEsol, so the rearrangement is the defect's own, and reaches too far for this cell.", "The study goes on without counting those runs of the defect, so none of the numbers below is settled. That leaves no calculated state at a charge of +2, −3 and −4, though one there may be stable. It may lie far lower, so any formation energy below may be far too high, and any charge beyond those that were calculated is a guess. As the Fermi level rises through the gap, the defect's charge goes from +1 to 0, then −1, then −2. (+1/0) lies 1.39 eV above the valence-band top and 5.60 eV below the conduction-band bottom. (0/−1) lies 6.42 eV above the valence-band top and 0.57 eV below the conduction-band bottom. (−1/−2) lies 6.94 eV above the valence-band top and 0.05 eV below the conduction-band bottom.", "At a charge of 0, with two unpaired electrons and 91% of the atoms' spin on one Ni, it has 5 F at 1.97 to 2.02 Å, where Cd had 8 F at 2.26 to 2.60 Å (of which 3 F are now 2.64 to 3.30 Å away), and lies 0.6 Å off the site. At a charge of −1, with one unpaired electron and 71% of the atoms' spin on one Ni, it has 6 F at 1.99 to 2.36 Å, where Cd had 8 F at 2.26 to 2.60 Å (of which 2 F are now 2.78 to 3.26 Å away), and lies 0.4 Å off the site. At a charge of +1, with one unpaired electron and 81% of the atoms' spin on one Ni, it has 5 F at 1.80 to 1.99 Å, where Cd had 8 F at 2.26 to 2.60 Å (of which 3 F are now 2.65 to 3.27 Å away), and lies 0.7 Å off the site. At a charge of −2, it has 5 F at 1.74 to 2.44 Å, where Cd had 8 F at 2.26 to 2.60 Å (of which 3 F are now 2.66 to 3.20 Å away), and lies 0.4 Å off the site, and 4 F atoms have moved 0.6 to 0.7 Å off their sites.", "Formation energy, not settled: 0.45 eV with the Fermi level in mid-gap (−0.94 eV at the valence-band top and −0.16 eV at the conduction-band bottom), under the conditions of growth that favour the defect most, with chemical potentials, counted from the elements at 0 K, of −5.02 eV for Ni and −6.20 eV for Cd, in equilibrium with solid HF from our own calculations and solid Ni(AsF₆)₂ (structure by analogy). Where the energy is below zero, the defect would form until it had moved the Fermi level.", "At a charge of +1 the defect can capture an electron from the conduction-band bottom, which frees 5.60 eV. Its luminescence isn't settled, since its levels aren't, so these numbers are only for information. The atoms then move, by 3.9 amu^½ Å in mass-weighted distance, and give 2.04 eV to phonons, so the emission peaks at 3.56 eV. Of that relaxation, 0.61 eV is the correction for the cell's size, mostly for the ions' polarisation beyond it. The motion and its forces are only those within the cell. By the forces that set off that motion, the phonons' mean energy is 71 meV, and so the Huang–Rhys factor is 29. That makes the band 0.89 eV wide at half its height in the cold, and 0.95 eV at 300 K. The two states' parabolas cross 1.6 eV up, which is the classical barrier to capture without light. Any error in HSE06's gap passes into these energies.", "At a charge of +2, +1, −1, −2, −3 and −4 at least one starting structure didn't settle, or rearranged the whole cell, and is left out. Where Ni has a partly filled d or f shell, its levels are less sure, since r²SCAN misplaces such a shell. The spin isn't settled, since with three unpaired electrons the charge of −1 lies only about 0.08 eV higher than with one; and with four unpaired electrons the charge of −2 lies only about 0.05 eV higher than with none. That near the conduction-band bottom, and at so high a charge, (−1/−2) may not lie in the gap at all, given the error of the correction for the cell's size.", "These further numbers aren't settled. States at a charge of +2, −2, −3 and −4 aren't counted, since the whole cell rearranged. If they are counted, then by r²SCAN's own states, at +2, +1, 0, −1, −2, −3 and −4, (+2/+1) lies 0.97 eV above the valence-band top, (0/−2) lies 1.33 eV below the conduction-band bottom, (−2/−4) lies 0.01 eV below the conduction-band bottom and the uncounted state at a charge of −3 misses being stable by 0.30 eV."]}, "run_times": {"this_property": ["Our DFT code, r²SCAN single point (68 atoms, 12 k-points): 10 s on 16 vCPUs (AMD EPYC).", "Our DFT code, HSE06 single point with band energies (68 atoms, 6 k-points, bands at 1 k-point): 4.4 min on 32 vCPUs (Intel Xeon).", "Our DFT code, r²SCAN single point with band energies (68 atoms, 3×3×3 k-mesh, bands at 4 k-points): 13 s on 16 vCPUs (AMD EPYC).", "Our DFT code, r²SCAN DFPT Γ-point phonons, permittivity and Born charges with their ground state (68 atoms, 12 k-points, further k-points of its own for the field's response): 5.4 min on 16 vCPUs (AMD EPYC).", "pydefect, finite-size charge corrections, 37 runs: 2 to 5 s each on 4 vCPUs (AMD EPYC), summing to 2.1 min.", "Its runs, timed or not, include those on the perfect crystal, and any on an element, but not those behind its hull of competing phases."]}}